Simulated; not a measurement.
{"formula": "Tl2CdSnSe4", "space_group": "I-42m", "property": "relaxed structure and ground state", "method": {"name": "SCAN", "program": "VASP 6.6.1", "in_general": "The crystal is relaxed with density functional theory in VASP, a plane-wave PAW code, using SCAN, a meta-GGA functional, with spin. DFT starts from a learned potential's guess (PET-MAD or PET-OMat) where that lies near the starting structure, and from the starting structure too where the guess goes far. A few collinear magnetic orders are tried wherever a moment survives, and the relaxation keeps the starting symmetry unless such an order lowers it. All this is at 0 K, for perfectly ordered crystals, without zero-point energy, spin–orbit coupling, a Hubbard U or long-range dispersion forces. VASP gives the energies, forces and stresses, and our own optimiser moves the atoms and the cell, with the stress corrected for the finite cutoff.", "caveats": ["Spin–orbit coupling, which is left out, may narrow or close this gap. In our tests on 202 insulators with thallium, pooled over methods from PBE and r²SCAN to hybrids and G₀W₀, it took 0.15 eV off the gap in the median, and up to 1.0."]}, "structure": {"cell": {"a": 8.129, "c": 6.908}, "sites": [["Tl", "4c", 0, 0.5, 0], ["Cd", "2a", 0, 0, 0], ["Sn", "2b", 0, 0, 0.5], ["Se", "8i", 0.1717, 0.1717, 0.2654]], "relaxed_in": "SCAN", "starting_structure": "a calculated one, made by putting other elements into a structure from the Materials Project or the Crystallography Open Database and relaxing it with the learned potential PET-OMat", "before_relaxation": {"space_group": "I-42m", "cell": {"a": 8.253, "c": 7.038}, "sites": [["Tl", "4c", 0, 0.5, 0], ["Cd", "2a", 0, 0, 0], ["Sn", "2b", 0, 0, 0.5], ["Se", "8i", 0.1704, 0.1704, 0.2661]]}}, "values": {"volume_Å3_per_atom": 28.53, "density_g_per_cm3": 6.95, "formation_energy_eV_per_atom": -0.499, "band_gap_eV": 0.96, "least_direct_gap_eV": 0.96, "magnetic_order": "none"}, "notes_on_the_results": {"notes": ["Relaxed Tl₂CdSnSe₄: space group I-42m, 8 atoms in the primitive cell, 28.53 Å³ per atom, 6.95 g/cm³", "Neighbours: Tl has 8 Se (4 at 3.42 and 4 at 3.53 Å) and 2 Tl at 3.45 Å. Cd has 4 Se at 2.69 Å [CdSe₄ tetrahedron, angles 94 to 118°]. Sn has 4 Se at 2.55 Å [SnSe₄ tetrahedron, angles 101 to 114°]. Se has 1 Sn at 2.55 Å, 1 Cd at 2.69 Å (Sn–Se–Cd 82°) and 4 Tl (2 at 3.42 and 2 at 3.53 Å). The shortest Cd–Sn distance is 3.45 Å.", "Formation energy: −0.499 eV per atom, from hcp Tl (space group P6_3/mmc), hcp Cd (space group P6_3/mmc), grey Sn (space group Fd-3m) and trigonal Se (space group P3_121).", "Magnetism: no moments survive from a start with parallel spins.", "Band gap (SCAN): 0.96 eV, direct, at the zone-boundary point k = (1, 0, 0). Spin–orbit coupling, which is left out, may narrow or close this gap. In our tests on 202 insulators with thallium, pooled over methods from PBE and r²SCAN to hybrids and G₀W₀, it took 0.15 eV off the gap in the median, and up to 1.0. Here k is in the reciprocal axes of the conventional cell."]}, "run_times": {"this_calculation": ["The learned potential PET-MAD, first guess at the structure, which DFT may not use (8 atoms): 13 s on 4 vCPUs (AMD EPYC).", "VASP, SCAN single point (8 atoms, 3×3×3 k-mesh, spin-polarised, light settings): 2.0 min on 4 vCPUs (AMD EPYC).", "The learned potential PET-OMat, finite-difference Hessian to precondition DFT's relaxation, 2 runs (8 atoms): 8 to 11 s each on 4 vCPUs (Intel Xeon).", "VASP, SCAN relaxation (8 atoms, 3×3×3 k-mesh, 3 steps): 4.0 min on 4 vCPUs (AMD EPYC).", "VASP, SCAN relaxation (8 atoms, 5×5×5 k-mesh, 3 steps): 3.1 min on 16 vCPUs (Intel Xeon).", "VASP, SCAN single point with band energies (8 atoms, 45 k-points, bands at 39 k-points): 3.5 min on 4 vCPUs (AMD EPYC).", "Together these used 90 vCPU-minutes."]}}